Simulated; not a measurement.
{"formula": "TlLu2F7", "space_group": "Cmmm", "property": "electric field gradients and quadrupole couplings", "method": {"name": "r²SCAN", "program": "dft", "known_error": "In our tests on 74 crystals, 83 quadrupole couplings of various elements lay typically 10% from the measured ones, and within 25% four times in five, though small ones can be far off."}, "notes": ["The gradients are for atoms at rest. Vzz is the tensor's principal value of largest size. A coupling is the size of eQVzz/h, for the isotope's tabulated quadrupole moment Q (Stone, IAEA, INDC(NDS)-0833, 2021). A site's number counts its element's sites in the structure's order.", "Spin–orbit coupling is left out, which can move the gradients at and beside Tl and Lu. In our tests it moved some heavy elements' by next to nothing, and Bi's in Bi₂Se₃ by over half.", "We haven't compared a gradient at Tl with measurement, so the known error doesn't cover it.", "The remaining notes are on the crystal's structure and ground state.", "Without spin–orbit coupling, the gap in r²SCAN of a halide of Tl or Pb is typically about 10% too narrow.", "With spin–orbit coupling a gap in r²SCAN is usually too narrow, so it needn't be nearer the real one than the gap without."], "caution": "Some of these results are doubtful; see the notes after them.", "structure": {"cell": {"a": 6.876, "b": 11.133, "c": 4.27}, "sites": [["Tl", "2a", 0, 0, 0], ["Lu", "4j", 0, 0.3071, 0.5], ["F", "2c", 0.5, 0, 0.5], ["F", "4i", 0, 0.2955, 0], ["F", "8q", 0.1891, 0.1452, 0.5]], "relaxed_in": "r²SCAN", "starting_structure": "a calculated one, made by putting other elements into a structure from the Materials Project or the Crystallography Open Database and relaxing it with the learned potential PET-OMat"}, "values": {"sites": {"Tl": {"Vzz_1e21_V_per_m2": -6.83, "asymmetry": 0.69}, "Lu": {"Vzz_1e21_V_per_m2": 5.13, "asymmetry": 0.15, "Vzz_axis": "along c (towards a neighbouring F)", "isotope": "175Lu", "quadrupole_coupling_size_MHz": 433, "highest_NQR_line_MHz": 92.6}, "F1": {"Vzz_1e21_V_per_m2": 5.48, "asymmetry": 0.96}, "F2": {"Vzz_1e21_V_per_m2": 4.03, "asymmetry": 0.13}, "F3": {"Vzz_1e21_V_per_m2": 1.95, "asymmetry": 0.81}}}, "ground_state": {"method": "r²SCAN", "program": "dft", "energy_above_hull_meV_per_atom": 21, "magnetic_order": "none"}, "notes_on_the_results": {"notes": ["Where the asymmetry is near 1, Vzz's sign and axis say little."]}, "run_times": {"this_property": ["r²SCAN single point with electric field gradients (10 atoms, 252 k-points): 23 s on 4 vCPUs (Intel Xeon)."]}}